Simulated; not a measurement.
{"formula": "Ce3Au3Sb4", "space_group": "I-43d", "property": "a calculation that gave no result", "of": {"calculation": "harmonic phonons", "settings": {"functional": "r2SCAN", "listed": true}}, "method": {"name": "harmonic phonons, for the crystal as relaxed in r²SCAN+rVV10", "program": "dft"}, "notes": ["The remaining notes are on the crystal's structure and ground state.", "r²SCAN leaves the 4f electron of trivalent Ce at the Fermi level, which can make an insulator a metal. A partly filled 4f shell has several states in r²SCAN, and a calculation can end in one that is up to 0.1 eV per atom above the lowest.", "In our tests on intermetallic compounds and pnictides of trivalent Ce, HSE06 narrowed the gap in over a third, and widened it in most others. So the gap in r²SCAN+rVV10 can be too wide as well as too narrow.", "r²SCAN+rVV10 can choose the wrong magnetic order, or give one to a crystal that really has none."], "caution": "The crystal's structure or ground state is in some doubt; see the notes after the results.", "structure": {"cell": {"a": 10.081}, "sites": [["Ce", "12a", 0.375, 0, 0.25], ["Au", "12b", 0.875, 0, 0.25], ["Sb", "16c", 0.0854, 0.0854, 0.0854]], "relaxed_in": "r²SCAN+rVV10", "starting_structure": "a calculated one from the Open Quantum Materials Database"}, "ground_state": {"method": "r²SCAN+rVV10", "program": "dft", "energy_above_hull_meV_per_atom": 0, "magnetic_order": "ferrimagnetic", "kind_of_order_is_decided_in_this_method": false}, "notes_on_the_results": {"notes": ["The spectrum isn't settled, since with the k-points and the smearing of the runs for the forces, and no atom moved, a moment ended 2.0 μB from its value in the relaxed crystal.", "The remaining notes are on the crystal's structure and ground state.", "The magnetic order is undecided, since the states that were compared may fill their orbitals differently.", "The ground state's band edges weren't searched for again with spin–orbit coupling, so its gap with that may be too wide."]}, "run_times": {"this_calculation": ["r²SCAN+rVV10 single point, with its SCF unconverged, 2 runs (20 atoms, 128 k-points, spin-polarised): 25 to 49 min each on 16 vCPUs (AMD EPYC).", "r²SCAN+rVV10 single point (20 atoms, 128 k-points, spin-polarised): 2.6 h on 32 vCPUs (AMD EPYC).", "Together these used 103 vCPU-hours."]}}